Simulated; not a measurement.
{"formula": "Cs2Mg2Te2Se", "space_group": "C2/m", "property": "refractive index and optical absorption", "method": {"name": "r²SCAN+rVV10 by independent particles, moved to HSE06's gap, without excitons, local fields, phonons or spin–orbit coupling", "program": "dft", "known_error": "In our tests on 54 crystals with direct gaps over 1.2 eV, it missed the refractive index measured below the gap by 3% on average, while Abbe numbers were about a quarter too high, and absorption near the edge was often only half the measured."}, "notes": ["If p, d or f levels of Te form a band edge, spin–orbit coupling mixes them, which can shrink the spread between polarisations.", "The onsets share the error of HSE06's gap. In our tests on 150 semiconductors to which it gave 1 to 4 eV, HSE06 missed the measured gap by 0.3 eV on average, and was up to about 1 eV too narrow in ionic ones.", "The remaining notes are on the crystal's structure and ground state.", "The gap in r²SCAN+rVV10 is typically 20 to 30% too narrow, by our tests."], "caution": "Some of these results are doubtful; see the notes after them.", "values": {"refractive_index_at_long_wavelengths": 2.11, "electronic_permittivity": 4.46, "refractive_index_at_589_nm": 2.22, "refractive_index_at_589_nm_by_polarisation": {"at 20° from a": 2.19, "at 11° from c": 2.23, "along b": 2.25}, "birefringence_at_long_wavelengths": 0.046, "birefringence_at_589_nm": 0.059, "abbe_number": 14, "onset_of_direct_absorption_at_1_per_μm_eV": 3.56, "onset_above_band_gap_eV": 0.3, "onset_of_direct_absorption_at_10_per_μm_eV": 3.96, "direct_absorption_at_589_nm_per_μm": 0, "efficiency_of_an_ideal_solar_cell_0.5_μm_thick_by_direct_absorption_percent": 1.5}, "structure": {"cell": {"a": 14.62, "b": 4.616, "c": 9.047, "beta": 121.39}, "sites": [["Cs", "4i", 0.4384, 0, 0.665], ["Mg", "4i", 0.187, 0, 0.0647], ["Te", "4i", 0.1933, 0, 0.7543], ["Se", "2a", 0, 0, 0]], "relaxed_in": "r²SCAN+rVV10", "starting_structure": "a calculated one from the Alexandria database"}, "ground_state": {"method": "r²SCAN+rVV10", "program": "dft", "energy_above_hull_meV_per_atom": 18, "magnetic_order": "none"}, "notes_on_the_results": {"notes": ["Every transition is moved up by 0.38 eV, which makes the least direct gap 3.26 eV, as in HSE06. That is also its band gap.", "The transition across r²SCAN+rVV10's least direct gap, at Γ, is allowed: its Kane energy 2|p|²/m is 1.57 eV, as a mean over polarisations.", "Direct absorption that is under 1 per μm, but can still matter in a thick piece, begins at the least direct gap of 3.26 eV.", "Some polarisation reaches 1 per μm at 3.30 eV, and at 3.64 eV all of them do, a spread of 0.34 eV. The first polarisation lies along b and the last nearly perpendicular to the bc plane, 90° apart.", "Up to 10 eV, the mean ε₂, smoothed by 0.1 eV, has a peak of 8.0 at 5.8 eV.", "Spin–orbit coupling, which is left out, narrows the least direct gap by 0.14 eV, and may move the onsets by as much."]}, "run_times": {"this_property": ["HSE06 single point with band energies (7 atoms, 45 k-points, bands at 8 k-points): 20 s on 16 vCPUs (Intel Xeon).", "r²SCAN+rVV10 single point with independent-particle optics (7 atoms, 60 k-points, 15-point k-mesh for the optics, 88 bands, k·p interpolation between the k-points): 82 s on 4 vCPUs (Intel Xeon).", "r²SCAN+rVV10 single point with independent-particle optics (7 atoms, 60 k-points, 1 k-point for the optics, 18 empty bands): 30 s on 4 vCPUs (Intel Xeon).", "Together these used 13 vCPU-minutes."]}}